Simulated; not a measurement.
{"formula": "Se2Br", "space_group": "C2/m", "property": "refractive index and optical absorption", "method": {"name": "r²SCAN+rVV10 by independent particles, moved to HSE06's gap, without excitons, local fields, phonons or spin–orbit coupling", "program": "dft", "known_error": "In our tests on 54 crystals with direct gaps over 1.2 eV, it missed the refractive index measured below the gap by 3% on average, while Abbe numbers were about a quarter too high, and absorption near the edge was often only half the measured."}, "notes": ["Local fields would lower the index and the absorption most for light polarised perpendicular to its chains.", "The onsets share the error of HSE06's gap. In our tests on 150 semiconductors to which it gave 1 to 4 eV, HSE06 missed the measured gap by 0.3 eV on average, and was up to about 1 eV too narrow in ionic ones.", "Coordinates of k are in the reciprocal axes of the conventional cell."], "caution": "Some of these results are doubtful; see the notes after them.", "values": {"refractive_index_at_long_wavelengths": 3.25, "electronic_permittivity": 10.6, "refractive_index_at_589_nm": 4.08, "refractive_index_at_589_nm_by_polarisation": {"at 56° from c": 2.85, "at 32° from a": 4.5, "along b": 4.64}, "birefringence_at_long_wavelengths": 1.226, "birefringence_at_589_nm": 1.781, "abbe_number": null, "onset_of_direct_absorption_at_1_per_μm_eV": 1.85, "onset_above_band_gap_eV": 0.56, "onset_of_direct_absorption_at_10_per_μm_eV": 2.5, "direct_absorption_at_589_nm_per_μm": 3.3, "efficiency_of_an_ideal_solar_cell_0.5_μm_thick_by_direct_absorption_percent": 17.2}, "structure": {"cell": {"a": 13.12, "b": 3.648, "c": 7.642, "beta": 114.25}, "sites": [["Se", "4i", 0.0464, 0, 0.1745], ["Se", "4i", 0.4324, 0, 0.2376], ["Br", "4i", 0.1886, 0, 0.6608]], "relaxed_in": "r²SCAN+rVV10", "starting_structure": "a calculated one from the Alexandria database"}, "ground_state": {"method": "r²SCAN+rVV10", "program": "dft", "energy_above_hull_meV_per_atom": 23, "magnetic_order": "none"}, "notes_on_the_results": {"notes": ["Every transition is moved up by 0.57 eV, which makes the least direct gap 1.67 eV, as in HSE06. The band gap in HSE06 is 1.28 eV, and without phonons nothing is absorbed between the two.", "The transition across r²SCAN+rVV10's least direct gap, at a point near k = (0.48, 0, −0.53), is weak: its Kane energy 2|p|²/m is 0.13 eV, as a mean over polarisations. The first transition at that point whose mean Kane energy is 1 eV or more lies 0.97 eV higher.", "Some polarisation reaches 1 per μm at 1.72 eV, and at 1.92 eV all of them do, a spread of 0.20 eV. The first polarisation lies at 42° from c and the last along b, 90° apart.", "Up to 9 eV, the mean ε₂, smoothed by 0.1 eV, has a peak of 21 at 3.4 eV.", "Light of 589 nm lies above the direct gap, so the index there is the real part of a complex one, which we haven't tested and which can change fast with the wavelength. The mean index rises by 0.9944 from 656 to 486 nm, for an Abbe number of 3.1, which doesn't count, since the crystal absorbs at or near those wavelengths.", "Sunlight (AM1.5G) offers 36.2 mA/cm² above the band gap of 1.28 eV, of which a film 500 nm thick on a mirror, with no reflection at its front, absorbs 19.2 by direct transitions. With only the radiative loss of a perfect absorber with that gap, a film's efficiency would be 17.2%. With so indirect a gap a real film also absorbs with a phonon's help, as silicon does, and could be far more efficient.", "The remaining notes are on the crystal's structure and ground state.", "Another structure of this formula, one built by analogy with a form of Te₂Br, in space group Pnma, lies 6 meV per atom below the crystal.", "At its size, the gap in r²SCAN+rVV10 is typically 20 to 40% too narrow, by our tests, and can be under half the real one."]}, "run_times": {"this_property": ["HSE06 single point with band energies (6 atoms, 108 k-points, bands at 6 k-points): 25 s on 16 vCPUs (Intel Xeon).", "r²SCAN+rVV10 single point with independent-particle optics (6 atoms, 200 k-points, 100-point k-mesh for the optics, 70 bands, k·p interpolation between the k-points): 53 s on 4 vCPUs (Intel Xeon).", "r²SCAN+rVV10 single point with independent-particle optics (6 atoms, 200 k-points, 1 k-point for the optics, 10 empty bands): 28 s on 4 vCPUs (Intel Xeon).", "Together these used 12 vCPU-minutes."]}}